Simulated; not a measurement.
{"formula": "Sr3Ca5Mn7TiO24", "space_group": "Cm", "property": "relaxed structure and formation energy", "method": {"name": "r²SCAN+U (U = 1.7 eV on Mn and 1.4 eV on Ti)", "program": "dft", "known_error": "On oxides and halides with a U in our tests, it missed measured formation enthalpies by 0.03 eV per atom and volumes by 1% on average. Its competing phases and elements may have used any of our builds. Put on one zero, their energies agreed within 0.13 meV per atom in nine of ten, but about one magnetic run in fifty ended in another state."}, "notes": ["DFT took every step of the relaxation. No distortion of lower symmetry was looked for, except any that an order of spins or orbitals brings, so the crystal may be unstable against one.", "The hull is built from a list of measured and predicted phases of these elements, in the same method. Most of those were relaxed by a learned potential and then loosely by DFT, which in a few left the potential's cell as it was.", "The energies of the metals with a U, and of O₂, F₂ and Cl₂, each have a shift that is fitted to measured formation enthalpies.", "A label such as Sr1 counts that element's sites, in the structure's order.", "The formation energy is relative to fcc Sr (ferromagnetic in r²SCAN, unlike the real metal; the moments lower that metal by about 8 meV per Sr atom), fcc Ca, Mn's fitted energy, Ti's fitted energy and O₂'s fitted energy.", "In our tests on oxides, the gap in r²SCAN with a U missed measured ones by 0.5 eV on average, and was about as often too wide as too narrow.", "r²SCAN+U can choose the wrong magnetic order, or give one to a crystal that really has none."], "caution": "Some of these results are doubtful; see the notes after them.", "structure": {"cell": {"a": 10.671, "b": 10.68, "c": 7.515, "beta": 90.01}, "sites": [["Sr", "2a", 0, 0, 0], ["Sr", "4b", 0.2471, 0.2486, -0.0029], ["Ca", "2a", -0.0008, 0, 0.5188], ["Ca", "2a", 0.4953, 0, 0.5019], ["Ca", "2a", 0.4943, 0, 1.0194], ["Ca", "4b", 0.2481, 0.2475, 0.5001], ["Mn", "2a", 0.2464, 0, 0.2543], ["Mn", "2a", 0.2489, 0, 0.7468], ["Mn", "2a", 0.7456, 0, 0.7475], ["Mn", "4b", 0.4971, 0.2502, 0.2542], ["Mn", "4b", 0.4971, 0.2483, 0.7466], ["Ti", "2a", 0.7485, 0, 0.2552], ["O", "2a", 0.2195, 0, 0.4989], ["O", "2a", 0.273, 0, -0.0019], ["O", "2a", 0.7155, 0, 0.9939], ["O", "2a", 0.7779, 0, 0.5035], ["O", "4b", 0.1192, 0.3731, 0.2846], ["O", "4b", 0.123, 0.3732, 0.7057], ["O", "4b", 0.1238, 0.1267, 0.2305], ["O", "4b", 0.1224, 0.1253, 0.7658], ["O", "4b", 0.3719, 0.3745, 0.7753], ["O", "4b", 0.3723, 0.3715, 0.2241], ["O", "4b", 0.3726, 0.1237, 0.2804], ["O", "4b", 0.3713, 0.1252, 0.7146], ["O", "4b", 0.5005, 0.22, -0.0025], ["O", "4b", 0.4896, 0.2809, 0.499]], "relaxed_in": "r²SCAN+U (U = 1.7 eV on Mn and 1.4 eV on Ti)", "before_relaxation": {"source": "a calculated one from the Materials Project", "space_group": "Cm", "cell": {"a": 10.872, "b": 10.875, "c": 7.685, "beta": 90.01}, "sites": [["Sr", "2a", 0, 0, 0], ["Sr", "4b", 0.2484, 0.2482, 0], ["Ca", "2a", 0.0011, 0, 0.5046], ["Ca", "2a", 0.4955, 0, 0.505], ["Ca", "2a", 0.4957, 0, 0.9991], ["Ca", "4b", 0.2482, 0.2472, 0.5046], ["Mn", "2a", 0.2488, 0, 0.2539], ["Mn", "2a", 0.2489, 0, 0.7501], ["Mn", "2a", 0.7475, 0, 0.751], ["Mn", "4b", 0.498, 0.2494, 0.2544], ["Mn", "4b", 0.4983, 0.2493, 0.7503], ["Ti", "2a", 0.7468, 0, 0.2566], ["O", "2a", 0.2489, 0, 0.5021], ["O", "2a", 0.2521, 0, 0.0019], ["O", "2a", 0.7458, 0, 0.9986], ["O", "2a", 0.7474, 0, 0.5054], ["O", "4b", 0.1205, 0.3745, 0.256], ["O", "4b", 0.1214, 0.3769, 0.747], ["O", "4b", 0.1236, 0.1253, 0.26], ["O", "4b", 0.1236, 0.1253, 0.7439], ["O", "4b", 0.373, 0.3747, 0.7436], ["O", "4b", 0.3745, 0.3729, 0.2575], ["O", "4b", 0.3753, 0.1231, 0.2568], ["O", "4b", 0.3751, 0.1231, 0.747], ["O", "4b", 0.4984, 0.2461, 0.0018], ["O", "4b", 0.4983, 0.2495, 0.5019]]}}, "values": {"formation_energy_eV_per_atom": -2.63, "energy_above_hull_meV_per_atom": 38, "band_gap_eV": 1.0, "density_g_per_cm3": 4.96, "volume_Å3_per_atom": 10.71, "magnetic_order": "ferrimagnetic", "kind_of_order_is_decided_in_this_method": false, "net_moment_μB_per_formula_unit": 3.0, "dimensions_of_bonding": 3, "is_polar": true, "nearest_neighbours_Å": {"Mn–O": 1.86, "Ti–O": 1.89, "Ca–O": 2.35, "Sr–O": 2.52}, "neighbours": {"Sr1": "12 O (8 at 2.55 to 2.57 and 4 at 2.91 to 3.04 Å) [SrO₁₂ cuboctahedron]", "Sr2": "12 O at 2.52 to 2.88 Å [SrO₁₂ cuboctahedron]", "Ca1 and Ca4": "12 O at 2.35 to 2.94 Å [CaO₁₂ cuboctahedron]", "Ca2": "12 O (8 at 2.46 to 2.50 and 4 at 2.94 to 3.02 Å) [distorted CaO₁₂ cuboctahedron]", "Ca3": "12 O (4 at 2.36 to 2.37 and 8 at 2.70 to 3.05 Å) [distorted CaO₁₂ cuboctahedron]", "Mn1, Mn2, Mn3, Mn4 and Mn5": "6 O at 1.86 to 1.96 Å [MnO₆ octahedron]", "Ti": "6 O at 1.89 to 1.99 Å [TiO₆ octahedron]", "O1": "2 Mn at 1.86 and 1.89 Å (162° apart) and 4 Ca (1 at 2.36, 2 at 2.66 and 1 at 2.94 Å)", "O2 and O13": "2 Mn at 1.91 to 1.96 Å (161 to 164° apart), 1 Ca at 2.36 to 2.37 Å and 3 Sr at 2.65 to 2.99 Å", "O3": "1 Mn at 1.88 Å, 1 Ti at 1.99 Å (Mn–O–Ti 160°), 1 Ca at 2.37 Å and 3 Sr (2 at 2.71 and 1 at 3.04 Å)", "O4": "1 Mn at 1.87 Å, 1 Ti at 1.89 Å (Mn–O–Ti 160°) and 3 Ca (1 at 2.36 and 2 at 2.72 Å)", "O5": "1 Mn at 1.87 Å, 1 Ti at 1.95 Å (Mn–O–Ti 166°), 3 Ca (1 at 2.50, 1 at 2.51 and 1 at 2.75 Å) and 1 Sr at 2.88 Å", "O6 and O12": "2 Mn at 1.89 to 1.91 Å (161 to 165° apart), 3 Ca (2 at 2.44 to 2.47 and 1 at 2.96 to 3.05 Å) and 1 Sr at 2.83 to 2.88 Å", "O7, O8 and O9": "2 Mn at 1.89 to 1.91 Å (167 to 171° apart), 2 Sr at 2.52 to 2.57 Å and 2 Ca at 2.64 to 2.88 Å", "O10": "1 Mn at 1.87 Å, 1 Ti at 1.92 Å (Mn–O–Ti 166°), 2 Sr at 2.53 and 2.56 Å and 2 Ca at 2.80 and 2.94 Å", "O11": "2 Mn at 1.90 and 1.91 Å (168° apart), 3 Ca (2 at 2.50 and 1 at 2.70 Å) and 1 Sr at 2.85 Å", "O14": "2 Mn at 1.87 and 1.89 Å (159° apart) and 4 Ca at 2.35 to 3.00 Å"}, "shortest_distances_of_other_pairs_Å": {"Ca–Mn": 3.17, "Ca–Ti": 3.24, "Sr–Mn": 3.25, "Sr–Ti": 3.3, "Sr–Ca": 3.62, "Ca–Ca": 3.63, "Mn–Ti": 3.7, "Mn–Mn": 3.7, "Sr–Sr": 3.74}, "lowest_mixture_of_other_formulas": [{"formula": "Ca2Mn3O8", "space_group": "C2/m", "share_of_atoms": 0.406, "formation_energy_eV_per_atom": -2.432, "structure_is_from": "the Materials Project"}, {"formula": "Sr2MnTiO6", "space_group": "Fm-3m", "share_of_atoms": 0.25, "formation_energy_eV_per_atom": -3.01, "structure_is_from": "the Materials Project"}, {"formula": "Ca2MnO4", "space_group": "I4_1/acd", "share_of_atoms": 0.219, "formation_energy_eV_per_atom": -2.784, "structure_is_from": "the Materials Project"}, {"formula": "SrMnO3", "space_group": "C222_1", "share_of_atoms": 0.125, "formation_energy_eV_per_atom": -2.551, "structure_is_from": "the Materials Project"}], "energy_above_that_mixture_meV_per_atom": 38, "lower_form_from_a_second_start": {"space_group": "Cm", "cell": {"a": 10.727, "b": 10.638, "c": 7.495, "beta": 90}, "sites": [["Sr", "2a", 0, 0, 0], ["Sr", "4b", 0.2463, 0.2487, -0.0001], ["Ca", "2a", -0.0022, 0, 0.5028], ["Ca", "2a", 0.4954, 0, 0.503], ["Ca", "2a", 0.5015, 0, 1.0009], ["Ca", "4b", 0.2506, 0.246, 0.5022], ["Mn", "2a", 0.2489, 0, 0.2546], ["Mn", "2a", 0.249, 0, 0.7477], ["Mn", "2a", 0.7461, 0, 0.7485], ["Mn", "4b", 0.4984, 0.2491, 0.2546], ["Mn", "4b", 0.4985, 0.2488, 0.748], ["Ti", "2a", 0.7463, 0, 0.2553], ["O", "2a", 0.2163, 0, 0.5012], ["O", "2a", 0.2799, 0, 0.0008], ["O", "2a", 0.7719, 0, 0.9969], ["O", "2a", 0.7148, 0, 0.5058], ["O", "4b", 0.1178, 0.3756, 0.2236], ["O", "4b", 0.1187, 0.3781, 0.7834], ["O", "4b", 0.1237, 0.1251, 0.2289], ["O", "4b", 0.1234, 0.1252, 0.7725], ["O", "4b", 0.3719, 0.3741, 0.7117], ["O", "4b", 0.3744, 0.3725, 0.2866], ["O", "4b", 0.3729, 0.1248, 0.2893], ["O", "4b", 0.3726, 0.1249, 0.7134], ["O", "4b", 0.4734, 0.2497, 0.0006], ["O", "4b", 0.5323, 0.2462, 0.5018]]}}, "notes_on_the_results": {"notes": ["Through its 12 O, Sr1 shares faces with 4 Sr, 2 Ca, 7 Mn and 1 Ti, and corners with 12 Ca. Through its 12 O, Sr2 shares faces with 2 Sr, 4 Ca, 7 Mn and 1 Ti, and corners with 4 Sr and 8 Ca. Through its 12 O, each Ca shares faces with 0 to 4 Sr, 2 to 6 Ca, 7 Mn and 1 Ti, and corners with 4 to 8 Sr and 4 to 8 Ca. Through their 6 O, Mn1, Mn2 and Mn5 each share faces with 3 Sr and 5 Ca, and corners with 6 Mn (Mn–O–Mn 159 to 171°). Through their 6 O, Mn3 and Mn4 each share faces with 3 Sr and 5 Ca, and corners with 4 Mn (Mn–O–Mn 159 to 169°) and 2 Ti. Through its 6 O, Ti shares faces with 3 Sr and 5 Ca, and corners with 6 Mn.", "Started from a learned potential's guess instead, DFT relaxes the crystal into another form, with space group Cm and 10.69 Å³ per atom, which is 3 meV per atom lower. That form is ferrimagnetic, with moments of up to 2.52 μB within atomic spheres.", "Neighbours in that form: Sr1 and Sr2 have 12 O at 2.44 to 3.00 Å [SrO₁₂ cuboctahedron]. Ca1, Ca2 and Ca4 have 11 O at 2.34 to 2.90 Å [1 more O at 2.99 to 3.04 Å]. Ca3 has 12 O at 2.38 to 2.90 Å [CaO₁₂ cuboctahedron]. Mn1, Mn2, Mn3, Mn4 and Mn5 have 6 O at 1.85 to 1.93 Å [MnO₆ octahedron, angles 86 to 93°]. Ti has 6 O at 1.91 to 1.96 Å [TiO₆ octahedron]. O1 and O14 have 2 Mn at 1.88 to 1.89 Å (158 to 159° apart) and 3 Ca (1 at 2.34 and 2 at 2.64 to 2.73 Å). O2 has 2 Mn at 1.93 Å (160° apart), 1 Ca at 2.38 Å and 3 Sr (2 at 2.67 and 1 at 3.00 Å). O3 has 1 Mn at 1.88 Å, 1 Ti at 1.96 Å (Mn–O–Ti 164°), 3 Sr (1 at 2.45 and 2 at 2.69 Å) and 1 Ca at 2.90 Å. O4 has 1 Mn at 1.85 Å, 1 Ti at 1.91 Å (Mn–O–Ti 159°) and 3 Ca (1 at 2.35 and 2 at 2.73 Å). O5 has 1 Mn at 1.86 Å, 1 Ti at 1.93 Å (Mn–O–Ti 166°), 3 Ca (1 at 2.47, 1 at 2.80 and 1 at 2.88 Å) and 1 Sr at 2.56 Å. O6 has 2 Mn at 1.89 and 1.90 Å (164° apart), 3 Ca (1 at 2.43, 1 at 2.80 and 1 at 2.90 Å) and 1 Sr at 2.53 Å. O7 and O8 have 2 Mn at 1.90 to 1.91 Å (168 to 169° apart), 2 Sr at 2.52 to 2.55 Å and 2 Ca at 2.76 to 2.79 Å. O9 has 2 Mn at 1.92 Å (164° apart), 2 Ca at 2.45 and 2.46 Å and 2 Sr at 2.87 and 2.89 Å. O10 has 1 Mn at 1.88 Å, 1 Ti at 1.95 Å (Mn–O–Ti 166°), 2 Ca at 2.49 Å and 2 Sr at 2.87 and 2.88 Å. O11 and O12 have 2 Mn at 1.89 to 1.91 Å (164° apart), 3 Ca (2 at 2.43 to 2.46 and 1 at 2.88 to 2.89 Å) and 1 Sr at 2.86 to 2.88 Å. O13 has 2 Mn at 1.91 and 1.92 Å (164° apart), 3 Sr (1 at 2.44, 1 at 2.68 and 1 at 2.93 Å) and 1 Ca at 2.67 Å. The shortest Ca–Mn distance is 3.20 Å, Ca–Ti 3.25 Å, Sr–Mn 3.25 Å, Sr–Ti 3.29 Å, Mn–Mn 3.70 Å, Mn–Ti 3.70 Å, Ca–Ca 3.71 Å, Sr–Ca 3.73 Å and Sr–Sr 3.74 Å.", "The other values and the later notes are of the crystal, and not of that form.", "No other structure of this formula was found to lie lower.", "The magnetic order is undecided, since the lowest states are too close to rank with confidence.", "Occupations of the d shells' natural orbitals, out of 1 for each spin, with U = 1.7 eV on Mn and 1.4 eV on Ti: Mn1, majority 0.99 × 3, 0.46 × 2 and minority 0.31 × 2, 0.17, 0.16 × 2; Mn2, majority 0.99 × 3, 0.46 × 2 and minority 0.31 × 2, 0.16 × 3; Mn3, majority 0.99 × 3, 0.46, 0.45 and minority 0.33, 0.31, 0.16 × 2, 0.15; Mn4, majority 0.99 × 3, 0.46, 0.45 and minority 0.33, 0.31, 0.16 × 2, 0.15. Other sites are left out.", "Whether the band gap is direct is left open, since the calculated cell is nearly 4 copies of a smaller one, whose bands it folds together."]}, "run_times": {"relaxation_and_ground_state": ["The learned potential PET-OMat, first guess at the structure, which DFT may not use (40 atoms): 16 s on 4 vCPUs (Intel Xeon).", "r²SCAN+U single point, 165 runs: from 16 s (40 atoms, 48 k-points, light settings) to 4.7 min (80 atoms, 40 k-points, spin-polarised, light settings) on 16 vCPUs, summing to 2.3 h.", "r²SCAN+U search for the lowest filling of the orbitals, 2 runs (40 atoms, 8 k-points, spin-polarised, light settings): 6.2 to 6.5 min each on 4 vCPUs (Intel Xeon).", "r²SCAN+U relaxation, 10 runs (spin-polarised): from 41 s (40 atoms, 24 k-points, 5 steps) to 2.0 min (80 atoms, 16 k-points, 7 steps) on 16 vCPUs, summing to 12 min.", "r²SCAN+U single point with band energies, 2 runs (40 atoms, 96 k-points, spin-polarised): 60 s (bands at 27 k-points) and 2.3 min (bands at 106 k-points) on 16 vCPUs (AMD EPYC).", "Together these used 41 vCPU-hours."]}}